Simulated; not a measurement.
{"material": "amorphous SiO₂/largely crystalline HfO₂ with an oxide layer of Th, at 10.9×10¹⁴ cations/cm²", "family": "thinner and thicker dipole layers between amorphous silica and largely crystalline hafnia", "design": {"dopant": "Th", "codopant": null, "share": 50, "cations": 12}, "added_cations_1e14_per_cm2": {"Th": 10.88}, "method": "Learned potentials made this structure. NEP89 quenched the two films, and PET-MAD relaxed them, and then, with every mass set to 25 u, melted the middle of the stack at 5000 K, held it at 3200 K for 4.5 ps, cooled it to 1400 K in 9 ps and then to 100 K, and relaxed it. r²SCAN at 500 eV (PAW, Γ point, dipole correction) then relaxed it for up to 12 steps, towards 0.12 eV/Å. Atoms tagged 0 stayed where the potentials put them, and those tagged 2 moved as one body. The undoped stacks' and crystalline oxides' values were calculated beforehand in the DFT code, with the same PAW files. A threshold shift is the vacuum step of a blank, which is the same stack with a layer of HfO₂, less this stack's. The blank's layer has as many cations as this one. What HSE06 adds to the blank is taken from a blank with eight. No cell was tested for whether bonds still join the silica to the hafnia.", "check_against_measurements": "At this dose the method failed its check. With La, Al and Y, mean shifts from the blank were 0.37 V off, where predicting no shift gives 0.29, though the three came out in the measured order. From the stack with no layer, which wasn't the check's zero, they were 0.20 V off. The measured values were interpolated or scaled from other doses, and the other elements and quantities are unchecked at this one. No measured shift was compared for Th.", "limits": "There is no silicon channel, gate metal or fixed charge, and the layer was put at the interface by hand. The potentials have no explicit long-range electrostatics. PET-MAD's energies favour large dipoles more than r²SCAN's do, so it probably exaggerates differences between layers. The slab's free faces can set its gap. The melt's height is fixed by an assumed volume for each oxide, which the added thickness mostly repeats.", "note": "This is one small glass. Its step scatters from glass to glass by 0.6 to 1.2 V, depending on the layer, so only the mean of many is a prediction. A state's shares are as the DFT code divides it among the atoms, and another division would give other shares.", "zero_of_the_shifts": "The blank only adds HfO₂ to HfO₂, which should shift nothing, yet its vacuum step lies 0.41 ± 0.05 V from that of the stack with no layer, for an unknown cause. So the zero of these shifts is unsure by about that much, and those from the blank were mostly more negative than the measured ones.", "threshold_shift_of_all_cells_V": {"mean": -0.515, "standard_error": 0.069, "cells": 127, "mean_from_the_stack_with_no_layer": -0.105}, "r2SCAN": {"vacuum_step_hafnia_less_silica_eV": -0.739, "slab_gap_eV": 4.328, "highest_filled_state_shares": {"Si": 0.0, "O": 0.95, "Hf": 0.05, "Th": 0.0}, "lowest_empty_state_shares": {"Si": 0.02, "O": 0.45, "Hf": 0.03, "Th": 0.5}, "threshold_shift_V": -1.014, "largest_force_left_eV_per_angstrom": 0.387, "dopants": {"Th": {"effective_coordination_number": 6.37, "oxygen_bond_angstrom": 2.382, "share_of_its_oxygens_on_Si": 0.39, "share_of_its_oxygens_on_Hf": 0.32}}, "Si_O_Si_bridges": 43, "oxygens_on_one_Si": 11, "O_O_bonds": 0}, "structure_from_the_learned_potentials": {"cell_angstrom": [10.5, 10.5, 31.0], "elements": "Si O O O O O O O O O Si O Si O O Si Si Si O O O O Si O O O O O Si O O Si O O O Si Si O O O O O O O O Si O Si O O Si Si Si O Si Si Si Si O O Si O O Si O O O Si O O Si O O O Hf Hf Hf O O Hf Hf O O O O Hf O O O Hf O O Hf O O O Hf O O Hf Hf Hf O Hf O O O O Hf O Hf O O O Hf Hf O O O O Hf O Hf O Hf O O O O Hf O O O O O O O Hf O O O O Hf Hf Th O O O O O Th Th O O O O O O Th O O O Th Th O Th Th O O Th O O O Th Th O O O O Th", "tags": "101111111000101100001001001001001111110001001000101111111000110011000111211211111111222211121212121221211221222221112122212122121222112111211222111111111111111111111111111111111111", "positions_angstrom": [[8.784, 2.298, 14.074], [1.604, 3.578, 8.587], [9.137, 1.352, 9.865], [0.245, 3.177, 10.758], [9.673, 7.245, 11.779], [7.806, 9.66, 9.752], [1.537, 5.299, 10.689], [7.78, 5.119, 11.772], [5.399, 9.282, 10.582], [5.848, 6.997, 8.95], [1.526, 3.075, 7.054], [8.261, 9.441, 5.323], [9.896, 1.879, 11.251], [1.726, 1.472, 6.989], [6.156, 5.115, 15.627], [7.732, 5.269, 15.128], [8.939, 3.014, 5.969], [4.393, 4.19, 6.996], [9.164, 0.213, 7.446], [5.529, 4.785, 5.938], [4.614, 1.229, 10.434], [5.599, 0.946, 6.152], [9.341, 0.075, 5.828], [0.258, 9.143, 13.227], [7.541, 5.536, 7.507], [2.897, 3.779, 6.39], [8.612, 9.597, 12.032], [0.413, 10.182, 5.566], [8.28, 0.438, 8.766], [2.294, 7.357, 12.289], [4.138, 5.215, 8.229], [7.196, 8.347, 5.955], [3.932, 6.506, 10.604], [7.053, 7.612, 11.518], [0.276, 9.317, 10.381], [10.07, 8.876, 11.785], [1.576, 9.094, 9.41], [5.794, 4.755, 10.2], [1.435, 9.415, 7.806], [3.192, 10.084, 5.918], [8.231, 4.339, 5.266], [0.529, 1.028, 12.035], [5.116, 2.912, 7.692], [6.744, 0.899, 8.481], [8.453, 6.593, 9.616], [7.1, 5.345, 5.948], [7.702, 2.66, 6.993], [7.386, 6.855, 8.451], [2.832, 9.884, 10.082], [7.171, 6.848, 5.267], [1.617, 3.776, 10.187], [4.884, 5.852, 9.479], [4.212, 2.377, 11.492], [8.817, 2.291, 12.429], [4.393, 10.256, 9.77], [8.294, 6.574, 11.227], [7.047, 9.292, 11.215], [1.708, 10.411, 6.55], [7.702, 8.119, 7.485], [9.097, 1.572, 5.177], [6.191, 4.658, 11.768], [5.596, 3.137, 12.064], [4.488, 10.1, 8.147], [6.295, 1.896, 7.29], [1.842, 7.515, 9.529], [3.558, 2.029, 12.934], [5.653, 8.899, 5.973], [4.717, 10.113, 6.538], [10.487, 3.394, 6.48], [3.071, 3.272, 10.742], [2.313, 6.682, 10.836], [5.375, 5.538, 12.845], [4.759, 5.918, 25.822], [9.118, 4.069, 19.866], [5.228, 5.979, 20.422], [6.198, 9.421, 24.296], [10.453, 2.402, 20.289], [2.704, 8.031, 16.8], [3.752, 5.871, 21.875], [7.85, 0.673, 21.649], [2.629, 7.629, 21.699], [2.52, 2.803, 15.414], [6.472, 2.362, 22.13], [6.478, 5.947, 22.129], [2.318, 5.92, 25.771], [0.948, 2.42, 24.291], [10.01, 9.42, 25.822], [5.083, 0.671, 24.005], [1.206, 9.452, 22.169], [5.174, 2.368, 20.493], [0.527, 2.208, 18.19], [10.332, 7.67, 24.008], [5.202, 9.38, 20.374], [5.084, 7.669, 24.009], [6.459, 9.457, 22.116], [10.334, 4.171, 24.006], [10.431, 9.433, 20.479], [2.318, 2.42, 25.764], [5.399, 2.657, 18.397], [8.864, 4.168, 25.4], [6.201, 2.42, 24.301], [7.931, 4.158, 21.727], [10.01, 5.919, 25.822], [7.853, 7.675, 21.698], [3.964, 0.667, 20.095], [5.084, 4.169, 24.008], [2.359, 0.668, 23.809], [6.494, 0.643, 20.083], [0.949, 5.921, 24.296], [2.318, 9.424, 25.769], [3.611, 4.168, 25.397], [7.569, 2.423, 25.778], [7.612, 4.165, 23.815], [6.493, 7.709, 20.224], [2.593, 4.158, 21.659], [0.037, 5.935, 20.309], [7.611, 0.675, 23.816], [3.722, 2.416, 21.944], [7.61, 7.67, 23.814], [4.759, 9.419, 25.82], [3.612, 0.668, 25.394], [9.008, 2.439, 21.847], [6.198, 5.919, 24.298], [1.376, 0.484, 20.095], [3.613, 7.668, 25.398], [7.568, 9.423, 25.769], [3.75, 9.382, 21.859], [2.361, 4.171, 23.81], [1.184, 2.375, 22.014], [8.863, 7.669, 25.398], [10.012, 2.418, 25.819], [10.332, 0.669, 24.004], [0.052, 6.146, 18.324], [1.235, 5.882, 22.097], [4.759, 2.417, 25.823], [5.817, 5.867, 18.4], [8.974, 9.425, 21.918], [2.614, 0.635, 21.712], [7.569, 5.921, 25.771], [6.495, 4.144, 20.301], [9.014, 5.895, 21.752], [2.361, 7.669, 23.814], [0.948, 9.42, 24.294], [8.864, 0.669, 25.399], [4.731, 6.978, 16.661], [3.909, 4.092, 19.999], [7.948, 9.664, 16.751], [0.036, 9.448, 18.293], [1.257, 4.159, 20.079], [8.088, 0.942, 14.721], [9.172, 7.594, 17.606], [4.366, 3.831, 14.623], [9.29, 0.682, 20.072], [6.363, 9.621, 12.753], [4.889, 9.394, 18.191], [3.967, 7.626, 20.046], [8.004, 6.632, 14.322], [3.627, 6.662, 14.643], [1.617, 7.999, 14.707], [7.926, 2.034, 17.497], [3.45, 1.147, 17.375], [9.994, 8.135, 15.664], [4.686, 7.898, 12.985], [5.916, 0.814, 17.16], [8.142, 3.77, 14.52], [7.279, 4.094, 18.109], [1.74, 1.019, 13.947], [10.267, 2.095, 14.776], [1.243, 7.73, 20.245], [9.736, 0.788, 16.858], [9.191, 7.729, 20.02], [5.829, 8.273, 15.045], [5.426, 2.236, 15.581], [2.471, 9.844, 18.075], [7.973, 8.986, 14.399], [8.444, 5.44, 16.618], [3.086, 9.453, 13.901], [1.264, 10.359, 15.939], [3.685, 4.819, 16.735], [2.714, 3.212, 17.788]]}, "structure_after_r2SCAN": {"cell_angstrom": [10.5, 10.5, 31.0], "elements": "Si O O O O O O O O O Si O Si O O Si Si Si O O O O Si O O O O O Si O O Si O O O Si Si O O O O O O O O Si O Si O O Si Si Si O Si Si Si Si O O Si O O Si O O O Si O O Si O O O Hf Hf Hf O O Hf Hf O O O O Hf O O O Hf O O Hf O O O Hf O O Hf Hf Hf O Hf O O O O Hf O Hf O O O Hf Hf O O O O Hf O Hf O Hf O O O O Hf O O O O O O O Hf O O O O Hf Hf Th O O O O O Th Th O O O O O O Th O O O Th Th O Th Th O O Th O O O Th Th O O O O Th", "tags": "101111111000101100001001001001001111110001001000101111111000110011000111211211111111222211121212121221211221222221112122212122121222112111211222111111111111111111111111111111111111", "positions_angstrom": [[8.687, 2.01, 13.963], [1.604, 3.578, 8.587], [9.195, 1.317, 9.809], [0.255, 3.127, 10.779], [9.706, 7.167, 11.752], [7.794, 9.635, 9.696], [1.546, 5.235, 10.692], [7.847, 4.985, 11.623], [5.406, 9.179, 10.515], [5.848, 6.997, 8.95], [1.526, 3.075, 7.054], [8.261, 9.441, 5.323], [9.956, 1.774, 11.209], [1.726, 1.472, 6.989], [6.164, 5.035, 15.282], [7.753, 5.068, 14.816], [8.939, 3.014, 5.969], [4.393, 4.19, 6.996], [9.164, 0.213, 7.446], [5.529, 4.785, 5.938], [4.63, 1.148, 10.373], [5.599, 0.946, 6.152], [9.341, 0.075, 5.828], [0.28, 9.101, 13.128], [7.541, 5.536, 7.507], [2.897, 3.779, 6.39], [8.642, 9.514, 11.928], [0.413, 10.182, 5.566], [8.28, 0.438, 8.766], [2.27, 7.339, 12.158], [4.138, 5.215, 8.229], [7.196, 8.347, 5.955], [3.943, 6.425, 10.565], [7.093, 7.535, 11.464], [0.277, 9.214, 10.288], [10.095, 8.803, 11.697], [1.599, 9.012, 9.367], [5.859, 4.67, 10.067], [1.435, 9.415, 7.806], [3.192, 10.084, 5.918], [8.231, 4.339, 5.266], [0.619, 0.936, 11.945], [5.116, 2.912, 7.692], [6.744, 0.899, 8.481], [8.495, 6.594, 9.576], [7.1, 5.345, 5.948], [7.702, 2.66, 6.993], [7.386, 6.855, 8.451], [2.844, 9.775, 10.087], [7.171, 6.848, 5.267], [1.619, 3.715, 10.188], [4.927, 5.81, 9.454], [4.224, 2.276, 11.434], [8.805, 2.062, 12.334], [4.393, 10.172, 9.755], [8.33, 6.489, 11.186], [7.062, 9.226, 11.143], [1.708, 10.411, 6.55], [7.702, 8.119, 7.485], [9.097, 1.572, 5.177], [6.254, 4.554, 11.628], [5.608, 3.064, 11.965], [4.488, 10.1, 8.147], [6.295, 1.896, 7.29], [1.879, 7.426, 9.409], [3.606, 1.865, 12.863], [5.653, 8.899, 5.973], [4.717, 10.113, 6.538], [10.487, 3.394, 6.48], [3.076, 3.199, 10.729], [2.323, 6.618, 10.738], [5.423, 5.478, 12.647], [4.919, 5.458, 25.374], [9.5, 3.668, 19.656], [5.387, 5.517, 20.016], [6.358, 8.961, 23.848], [10.63, 1.968, 19.97], [2.632, 7.741, 16.598], [3.923, 5.477, 21.484], [7.979, 0.232, 21.205], [2.784, 7.203, 21.236], [2.435, 2.824, 15.158], [6.631, 1.953, 21.675], [6.633, 5.453, 21.656], [2.478, 5.46, 25.323], [1.108, 1.96, 23.842], [10.17, 8.96, 25.374], [5.243, 0.211, 23.556], [1.374, 8.979, 21.756], [5.326, 1.912, 20.035], [0.781, 1.687, 17.863], [10.492, 7.21, 23.56], [5.36, 8.948, 19.93], [5.244, 7.209, 23.561], [6.589, 9.003, 21.69], [10.494, 3.711, 23.558], [10.571, 8.958, 20.106], [2.478, 1.96, 25.316], [5.174, 2.076, 17.972], [9.024, 3.708, 24.951], [6.361, 1.96, 23.853], [8.089, 3.687, 21.232], [10.17, 5.459, 25.374], [8.003, 7.218, 21.274], [4.017, 0.218, 19.612], [5.244, 3.708, 23.56], [2.519, 0.207, 23.361], [6.58, 0.194, 19.701], [1.109, 5.461, 23.848], [2.478, 8.963, 25.321], [3.772, 3.707, 24.948], [7.729, 1.962, 25.33], [7.772, 3.705, 23.367], [6.675, 7.312, 19.783], [2.806, 3.743, 21.242], [0.169, 5.406, 19.915], [7.771, 0.215, 23.367], [3.894, 1.965, 21.48], [7.77, 7.209, 23.366], [4.919, 8.959, 25.372], [3.772, 0.208, 24.946], [9.157, 1.94, 21.466], [6.358, 5.458, 23.85], [1.456, 0.038, 19.771], [3.773, 7.208, 24.95], [7.728, 8.963, 25.321], [3.914, 8.941, 21.402], [2.522, 3.711, 23.362], [1.364, 1.955, 21.63], [9.023, 7.209, 24.95], [10.172, 1.958, 25.371], [10.492, 0.209, 23.556], [0.192, 5.671, 17.938], [1.401, 5.408, 21.636], [4.919, 1.957, 25.375], [5.923, 5.61, 18.008], [9.103, 8.995, 21.486], [2.777, 0.188, 21.294], [7.729, 5.461, 25.323], [6.723, 3.636, 19.68], [9.151, 5.455, 21.39], [2.521, 7.209, 23.366], [1.108, 8.96, 23.846], [9.024, 0.209, 24.951], [4.74, 6.878, 16.541], [4.165, 3.758, 19.634], [8.059, 9.231, 16.459], [0.093, 9.013, 17.967], [1.556, 3.664, 19.604], [7.864, 0.71, 14.549], [9.254, 7.129, 17.339], [4.293, 3.922, 14.31], [9.397, 0.275, 19.584], [6.376, 9.546, 12.656], [5.0, 9.039, 17.701], [4.143, 7.167, 19.575], [8.002, 6.38, 13.959], [3.66, 6.431, 14.449], [1.563, 7.767, 14.526], [7.709, 1.588, 17.19], [3.477, 0.688, 16.58], [9.973, 7.608, 15.306], [4.688, 7.865, 12.872], [5.822, 0.381, 16.412], [8.063, 3.52, 14.318], [6.738, 3.651, 17.265], [1.753, 0.845, 13.929], [10.135, 1.777, 14.711], [1.407, 7.317, 19.808], [9.629, 0.452, 16.817], [9.372, 7.224, 19.671], [5.854, 8.224, 14.914], [5.48, 2.412, 15.44], [2.445, 9.637, 17.726], [8.052, 8.706, 14.196], [8.423, 5.132, 16.311], [3.137, 9.291, 13.825], [1.106, 10.017, 15.7], [3.876, 4.588, 16.564], [2.82, 2.884, 17.442]]}, "run_times": ["melt and quench of 2 cells with the learned potential PET-MAD, 64 runs (180 atoms): 2,198 to 5,347 s each on 4 vCPUs (AMD EPYC, Intel Xeon).", "r²SCAN relaxation, 127 runs (180 atoms): 214 to 1,680 s each on 16 vCPUs (AMD EPYC, Intel Xeon).", "HSE06 single point, 4 runs (180 atoms): 546 to 1,137 s each on 16 vCPUs (AMD EPYC, Intel Xeon)."]}